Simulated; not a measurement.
{"formula": "Fe3Pa(BO3)4", "space_group": "P1", "property": "refractive index and optical absorption", "method": {"name": "r²SCAN+U by independent particles, moved to HSE06's gap, without excitons, local fields, phonons or spin–orbit coupling", "program": "dft", "known_error": "We have no test on magnets, and in our tests on 54 other crystals with direct gaps over 1.2 eV, it missed the refractive index measured below the gap by 3% on average."}, "notes": ["In a magnet one shift for all transitions is crude, and those within an ion's own shell, which colour many such crystals, are missing. If p, d or f levels of Pa form a band edge, spin–orbit coupling mixes them, which can brighten a weak or forbidden transition, though not one that parity forbids, and can shrink the spread between polarisations. r²SCAN+U misplaces the f levels of Pa, so the transitions from or to them are unreliable.", "The onsets share the error of HSE06's gap. In our tests on 44 magnetic insulators of 3d metals, HSE06 missed the measured gap, mostly an edge of absorption, by 0.7 eV on average, and was usually too wide.", "Coordinates of k are in the reciprocal axes of the conventional cell.", "The remaining notes are on the crystal's structure and ground state.", "Few compounds of Pa have been made, so a missing competing phase is likelier than usual.", "In our tests on oxides, the gap in r²SCAN with a U missed measured ones by 0.5 eV on average, and was about as often too wide as too narrow.", "With spin–orbit coupling a gap in r²SCAN+U is usually too narrow, so it needn't be nearer the real one than the gap without.", "r²SCAN+U can choose the wrong magnetic order, or give one to a crystal that really has none.", "With a U, an order of the d orbitals can distort a crystal far more than it really does."], "caution": "Some of these results are doubtful; see the notes after them.", "values": {"refractive_index_at_long_wavelengths": 2.07, "electronic_permittivity": 4.28, "refractive_index_at_589_nm": 1.84, "refractive_index_at_589_nm_by_polarisation": {"at 51° from b": 1.44, "at 20° from c": 1.98, "at 36° from a": 2.11}, "birefringence_at_long_wavelengths": 0.149, "birefringence_at_589_nm": 0.67, "abbe_number": null, "onset_of_direct_absorption_at_1_per_μm_eV": 1.47, "onset_above_band_gap_eV": 0.08, "onset_of_direct_absorption_at_10_per_μm_eV": 2.08, "direct_absorption_at_589_nm_per_μm": 8.9, "efficiency_of_an_ideal_solar_cell_0.5_μm_thick_by_direct_absorption_percent": 27.3}, "structure": {"cell": {"a": 6.081, "b": 6.104, "c": 6.12, "alpha": 98.18, "beta": 104.5, "gamma": 105.97}, "sites": [["Fe", "1a", 0, 0, 0], ["Fe", "1a", 0.0644, 0.4427, 0.4222], ["Fe", "1a", 0.5306, 0.5488, 0.8726], ["Pa", "1a", 0.5621, 0.9636, 0.4623], ["B", "1a", 0.0266, 0.9437, 0.4724], ["B", "1a", 0.0338, 0.4997, 0.9305], ["B", "1a", 0.4818, 0.0428, 0.9265], ["B", "1a", 0.5784, 0.4932, 0.3838], ["O", "1a", 0.0479, 0.3568, 0.083], ["O", "1a", 0.1714, 0.507, 0.7804], ["O", "1a", 0.1867, 0.8297, 0.4437], ["O", "1a", 0.3757, 0.0059, 0.0975], ["O", "1a", 0.4547, 0.5541, 0.5269], ["O", "1a", 0.4771, 0.2077, 0.7945], ["O", "1a", 0.5821, 0.6251, 0.2184], ["O", "1a", 0.6012, 0.8976, 0.8581], ["O", "1a", 0.7003, 0.3399, 0.429], ["O", "1a", 0.8833, 0.633, 0.9301], ["O", "1a", 0.9203, 0.9329, 0.6445], ["O", "1a", 0.9393, 0.0601, 0.3191]], "relaxed_in": "r²SCAN+U (U = 2.5 eV on Fe)", "starting_structure": "a calculated one from the Alexandria database"}, "ground_state": {"method": "r²SCAN+U", "program": "dft", "energy_above_hull_meV_per_atom": 73, "magnetic_order": "ferrimagnetic", "kind_of_order_is_decided_in_this_method": false}, "notes_on_the_results": {"notes": ["Every transition is moved up by 0.71 eV, which makes the least direct gap 1.47 eV, as in HSE06. The band gap in HSE06 is 1.38 eV, and without a phonon or the flip of a spin nothing is absorbed between the two.", "The transition across r²SCAN+U's least direct gap, at a point near k = (−0.57, 0.35, 0.07), is forbidden or nearly so: its Kane energy 2|p|²/m is under 0.01 eV. No transition at that point up to 3.0 eV higher has a mean Kane energy of 1 eV.", "Some polarisation reaches 1 per μm at 1.47 eV, and each has done so by 1.84 eV. But they don't all reach it at once until 1.99 eV.", "Up to 8 eV, the mean ε₂, smoothed by 0.1 eV, has peaks of 0.94 at 2.0 eV and 2.5 at 5.0 eV.", "Light of 589 nm lies above the direct gap, so the index there is the real part of a complex one, which we haven't tested and which can change fast with the wavelength. The mean index rises by 0.0499 from 656 to 486 nm, for an Abbe number of 16.2, which doesn't count, since the crystal absorbs at or near those wavelengths.", "The mean indices, the absorption, its onsets and the efficiency are from n and k averaged over the three principal polarisations, whose permittivities are the eigenvalues of the complex tensor. The electronic permittivity is the mean of those eigenvalues in the static limit, and so needn't be the mean index squared. At 589 nm the three polarisations have indices of 1.46, 1.97 and 2.10, and coefficients 4πk/λ of 26, 0.78 and 0.42 per μm. The principal polarisations aren't all linear here, so their indices differ from those of linear ones, which give the birefringence. The onsets that are given for single polarisations are for linear ones, which needn't be these. Where the polarisations differ much, a real film or powder can be far from their mean, depending on its grains' size and orientation.", "Sunlight (AM1.5G) offers 33.6 mA/cm² above the band gap of 1.38 eV, of which a film 500 nm thick on a mirror, with no reflection at its front, absorbs 27.4 by direct transitions. With only the radiative loss of a perfect absorber with that gap, a film's efficiency would be 27.3%.", "Spin–orbit coupling, which is left out, narrows the band gap by an estimated 0.18 eV, and may move the onsets by as much. The absorption at 589 nm could then be much stronger.", "The remaining notes are on the crystal's structure and ground state.", "The crystal's relaxation moved far from the starting structure.", "The crystal's relaxation began in space group R32 with 20 atoms in the primitive cell, and didn't keep that symmetry.", "The magnetic order is undecided, since the order that was lowest in rougher runs has no final run on this structure.", "The pattern of the opposed spins is in doubt, since the order that was lowest in rougher runs seems to lack a change of structure by which the ground state gained.", "Against the structure on which the magnetic orders were first compared, the lowest one's relaxation strains the crystal by up to 3.7% and shifts atoms by up to 0.42 Å."]}, "run_times": {"this_property": ["HSE06 single point with band energies (20 atoms, 36 k-points, bands at 7 k-points, spin-polarised): 12 min on 16 vCPUs (Intel Xeon).", "r²SCAN+U single point with independent-particle optics, 2 runs (20 atoms, 180 k-points, spin-polarised): 2.5 min (1 k-point for the optics, 52 empty bands) and 25 min (77 empty bands, k·p interpolation between the k-points) on 16 vCPUs (Intel Xeon).", "Together these used 11 vCPU-hours."]}}